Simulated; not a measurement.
{"film": "amorphous In–Ga–Zn oxide (In:Ga:Zn = 1:3:6)", "defect": "an oxygen vacancy", "method": "Plane-wave PAW DFT in VASP 6.6.1, with the potentials In_d, Ga_d_GW, Zn, O and H, at 450 eV, in a periodic amorphous cell of about 72 metal atoms, made self-consistent at the one k-point (¼, ¼, ¼). Each run begins with a rough one in PBEsol, which in a charged cell gives a BRMIX warning, as it starts from neutral atoms. Every run is a single point at a structure that r²SCAN relaxed in our DFT code, in a cell that a learned potential had quenched. A defect's structure is a minimum from a search about one site. It needn't be the lowest there, nor its charge the stable one. The cell has one defect for about 100 O, and a uniform background cancels any charge. Its O are matched to the perfect film's by the least movement, which also names any vacant site, and a distance from the defect is from the nearest of that site and its H. The O K edge is the absorption of X-rays by one O's 1s electron, in the dipole approximation, as the mean of three polarisations. The cell is made self-consistent, without spin, with a whole 1s electron or half of one taken from that O and from the cell, in the meta-GGA r²SCAN or LAK. With that density held, the empty levels are found at four special k-points. A line's energy is its level, plus the cost in total energy of the whole hole in the same functional, plus one constant for each method, which puts crystalline ZnO's highest peak at 537.6 eV, the median of seven published spectra, which span 1.1 eV. Lines are Gaussians, 1 eV wide at half height, and there are no vibrations or excitations of a second electron. Everything is for 528 to 548 eV. The edge is where the cross-section first reaches 0.25 Mb, the mean energy is weighted by it, and a peak is a maximum that stands out by 3% of the highest. An initial-state shift is the depth of r²SCAN's 1s level with no hole, less the mean in the perfect cell. For that, the levels of the half of the atoms that lie furthest from the defect are aligned with the perfect cell's. The O is the hydroxyl's, or at a vacancy the one within 4 Å whose level the vacancy changes most, up or down. It's compared with the O at the same site of the perfect film. A film's spectrum would be the mean over all its O. The initial-state shifts aren't corrected for the charged defect's periodic images or background. In, Ga and Zn count as bonded to O within 2.65, 2.35 and 2.5 Å, and to H within 2.45, 2.2 and 2.25, and H to O within 1.3.", "film's_making": "The film is modelled by 8 cubic, periodic and stoichiometric cells of 154 atoms, with no surface and no hydrogen of their own. A learned potential cooled each from a melt, at 10 K/ps from 1,900 to 700 K, at no pressure. r²SCAN relaxed the cells to zero pressure, though a cube keeps a shear stress of about 1 GPa, and aged them: it put a vacancy (neutral, and +2) or a proton at each O, or a hydride beside each metal atom, relaxed, undid that and relaxed again, and kept any form that was over 0.04 eV lower with no O–O or metal–metal bond. A wider search can still find lower ones. A sputtered or ALD film isn't made so, and its structure may differ.", "known_errors": "At three sites in r²SCAN with a whole hole, a 3×3×3 mesh in place of the four k-points changed the cross-section by 1% on average, and moved the edge and peaks by at most 0.1 eV, though a faint peak can come or go. No larger cell was tried, and no second code has repeated a spectrum.", "lab_check": "Six measured peaks of crystalline β-Ga₂O₃, In₂O₃ and Mg(OH)₂ were compared with our nearest ones. On the scale that we had fixed beforehand, from the highest peaks of ZnO and MgO, r²SCAN's with a whole hole were 1.0 eV off on average, or 30% of the peaks' spacing, which misses our bar of 15%. That matched different peaks of MgO, so after seeing the spectra we set the scale here on ZnO alone. On it the miss is 0.5 eV (15%) with a whole hole in either functional, which is no fresh test. Half a hole does as well on the oxides, but gives no separate first peak in the hydroxide. The heights weren't checked, and we found no measured spectrum of a film like these or of a defect.", "series": "O K edges: oxygen vacancies in amorphous In–Ga–Zn oxide (In:Ga:Zn = 1:3:6)", "cell": {"name": "cell 2, site 127", "atoms_with_no_defect": "In7 Ga21 Zn42 O84", "side_Å": 12.38, "film's_density_g/cm³": 5.44}, "charge": "+2", "metals_about_the_vacant_site_in_the_perfect_film": "GaZn3", "atoms_within_4_Å_of_the_defect_or_described_below,_by_their_numbers_in_this_cell,_xyz_in_Å": "the vacant site: 0.00 0.00 0.00; Zn 38: -1.57 0.98 -0.56; O 119: -1.90 -0.21 1.17; Zn 43: 1.96 1.38 0.13; O 78: -0.67 1.26 -2.33; Ga 27: -0.79 -0.33 2.64; O 109: 0.19 1.18 2.53; O 130: 0.32 -1.79 2.26; Zn 66: 0.52 -2.84 0.62; O 133: 2.93 -0.09 0.84; Zn 32: -1.69 -1.97 -1.73; O 152: 0.05 -1.91 -2.51; O 75: -2.73 -0.19 -1.59; O 85: 2.11 2.01 -1.65; O 105: -2.01 2.66 0.30; O 89: -1.25 -3.13 -0.21; Zn 40: -0.55 2.83 1.78; O 84: 1.20 3.15 0.60; Zn 58: 0.05 -0.18 -3.43; Zn 50: 1.99 -1.86 -2.20; O 137: 2.07 -2.93 -0.48; Ga 22: -3.71 -0.37 1.28", "O": "atom 119", "is": "the most changed O within 4 Å", "neighbours_(and_how_many_O_each_metal_has)": "Ga at 1.82 Å (4 O), Ga at 1.84 Å (4 O), Zn at 2.12 Å (4 O)", "from_the_defect_Å": 2.24, "in_the_perfect_film": "Ga at 1.78 Å (4 O), Ga at 1.80 Å (4 O), Zn at 2.16 Å (5 O)", "moved_from_there_Å": 0.91, "initial-state_shift_in_r²SCAN_eV": 0.42, "of_which_the_change_from_the_perfect_film_eV": 0.6, "absorption_in_the_perfect_film": {"cross-section_in_Mb_at_every_0.5_eV_from_528_eV": {"r²SCAN, whole hole": "0.00 0.00 0.00 0.00 0.00 0.00 0.01 0.05 0.12 0.25 0.45 0.67 0.83 0.86 0.80 0.74 0.72 0.86 1.00 0.88 0.73 0.71 0.75 0.81 0.81 0.76 0.63 0.49 0.39 0.34 0.33 0.37 0.38 0.36 0.37 0.42 0.48 0.49 0.46 0.40 0.36", "r²SCAN, half a hole": "0.00 0.00 0.00 0.00 0.00 0.01 0.03 0.07 0.13 0.23 0.37 0.58 0.74 0.77 0.75 0.70 0.71 0.91 1.05 0.95 0.86 0.88 0.95 1.03 1.07 1.00 0.78 0.60 0.50 0.45 0.48 0.50 0.47 0.45 0.48 0.54 0.56 0.55 0.50 0.45 0.41", "LAK, whole hole": "0.00 0.00 0.00 0.00 0.00 0.00 0.02 0.07 0.15 0.29 0.48 0.67 0.80 0.80 0.77 0.72 0.70 0.83 0.95 0.84 0.69 0.67 0.72 0.78 0.80 0.75 0.63 0.48 0.39 0.33 0.32 0.35 0.37 0.36 0.36 0.41 0.47 0.48 0.45 0.39 0.34"}, "peaks_in_eV_(and_Mb)": {"r²SCAN, whole hole": "534.3 (0.87), 537.0 (1.00), 539.7 (0.83), 546.3 (0.49)", "r²SCAN, half a hole": "534.4 (0.77), 537.0 (1.05), 540.0 (1.07), 543.4 (0.51), 546.1 (0.56)", "LAK, whole hole": "534.2 (0.81), 537.0 (0.95), 539.8 (0.80), 546.3 (0.49)"}, "edge_eV": {"r²SCAN, whole hole": 532.51, "r²SCAN, half a hole": 532.6, "LAK, whole hole": 532.38}, "mean_energy_eV": {"r²SCAN, whole hole": 539.16, "r²SCAN, half a hole": 539.56, "LAK, whole hole": 539.13}}, "absorption_with_the_defect": {"cross-section_in_Mb_at_every_0.5_eV_from_528_eV": {"r²SCAN, whole hole": "0.00 0.00 0.00 0.00 0.00 0.00 0.01 0.04 0.14 0.36 0.65 0.88 0.94 0.95 0.90 0.81 0.74 0.80 0.93 0.89 0.89 0.91 0.76 0.59 0.51 0.46 0.43 0.41 0.43 0.43 0.41 0.42 0.41 0.41 0.41 0.39 0.37 0.34 0.30 0.30 0.30", "r²SCAN, half a hole": "0.00 0.00 0.00 0.00 0.00 0.00 0.02 0.07 0.17 0.32 0.51 0.70 0.88 0.97 0.87 0.78 0.78 0.91 1.02 1.09 1.16 1.12 0.97 0.82 0.71 0.64 0.59 0.58 0.56 0.52 0.51 0.50 0.51 0.53 0.50 0.47 0.43 0.38 0.36 0.36 0.34", "LAK, whole hole": "0.00 0.00 0.00 0.00 0.00 0.00 0.01 0.05 0.18 0.45 0.71 0.83 0.85 0.90 0.86 0.80 0.74 0.78 0.87 0.86 0.87 0.89 0.73 0.56 0.49 0.44 0.41 0.39 0.41 0.42 0.41 0.42 0.39 0.40 0.40 0.38 0.36 0.33 0.29 0.30 0.30"}, "peaks_in_eV_(and_Mb)": {"r²SCAN, whole hole": "534.4 (0.95), 537.1 (0.94), 538.3 (0.92)", "r²SCAN, half a hole": "534.4 (0.97), 538.1 (1.17)", "LAK, whole hole": "534.5 (0.90), 537.1 (0.88), 538.3 (0.90), 542.4 (0.42)"}, "edge_eV": {"r²SCAN, whole hole": 532.28, "r²SCAN, half a hole": 532.28, "LAK, whole hole": 532.14}, "mean_energy_eV": {"r²SCAN, whole hole": 538.67, "r²SCAN, half a hole": 539.07, "LAK, whole hole": 538.64}}, "change_from_the_perfect_film_eV": {"edge": {"r²SCAN, whole hole": -0.22, "r²SCAN, half a hole": -0.32, "LAK, whole hole": -0.23}, "mean energy": {"r²SCAN, whole hole": -0.49, "r²SCAN, half a hole": -0.49, "LAK, whole hole": -0.49}}, "run_times": ["r²SCAN ground state, with core levels and field gradients, in VASP, 2 runs (153 to 154 atoms): 357 to 452 s each on 16 vCPUs (AMD EPYC, Intel Xeon).", "r²SCAN single point with a core hole, and its absorption at that density, in VASP, 2 runs (153 to 154 atoms): 1,033 to 1,682 s each on 16 vCPUs (AMD EPYC, Intel Xeon).", "r²SCAN single point with half a core hole, and its absorption at that density, in VASP, 2 runs (153 to 154 atoms): 1,492 to 1,519 s each on 16 vCPUs (Intel Xeon).", "LAK single point with a core hole, and its absorption at that density, in VASP, 2 runs (153 to 154 atoms): 1,478 to 2,271 s each on 16 vCPUs (AMD EPYC, Intel Xeon).", "LAK ground state, with core levels and field gradients, in VASP, 2 runs (153 to 154 atoms): 586 to 620 s each on 16 vCPUs (AMD EPYC)."]}